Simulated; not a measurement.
{"formula": "Ti4VSe8", "space_group": "C2/m", "property": "relaxed structure and formation energy", "method": {"name": "r²SCAN", "program": "dft", "known_error": "On magnetic metals in our tests, it missed measured formation enthalpies by 0.08 eV per atom and volumes by 2% on average. Its competing phases and elements may have used any of our builds. Put on one zero, their energies agreed within 0.13 meV per atom in nine of ten, but about one magnetic run in fifty ended in another state."}, "notes": ["A learned potential took the relaxation's first steps, and DFT finished it. No distortion of lower symmetry was looked for, except any that an order of spins or orbitals brings, so the crystal may be unstable against one.", "The hull is built from a list of measured and predicted phases of these elements, in the same method. Most of those were relaxed by a learned potential and then loosely by DFT, which in a few left the potential's cell as it was.", "In our tests the cohesive energies of 22 transition metals missed by 0.4 eV per atom on average, and a compound carries its elements' errors in proportion.", "The states at the Fermi level are averaged over about 0.1 eV.", "A label such as Ti1 counts that element's sites, in the structure's order.", "The formation energy is relative to ω-Ti (lower in r²SCAN than its usual form), bcc V and trigonal Se.", "Our list of phases has no other structure of this formula, so none was compared.", "Without a U, r²SCAN can turn an insulating sulfide or selenide with moments into a metal, as r²SCAN did GaV₄S₈ in our tests, though most such metals had no gap in HSE06 either.", "r²SCAN can give a metal moments that are too large, or that the real one lacks, and can choose the wrong order."], "structure": {"cell": {"a": 12.243, "b": 7.189, "c": 8.658, "beta": 134.29}, "sites": [["Ti", "4g", 0, 0.2642, 0], ["Ti", "4i", 0.2575, 0, 0.51], ["V", "2c", 0, 0, 0.5], ["Se", "4i", 0.0344, 0, 0.8309], ["Se", "4i", 0.4561, 0, 0.1675], ["Se", "8j", 0.2086, 0.2494, 0.6696]], "relaxed_in": "r²SCAN", "before_relaxation": {"source": "a guess, made by putting other elements into another crystal's structure, and relaxing or resizing it with learned potentials", "space_group": "C2/m", "cell": {"a": 12.187, "b": 7.218, "c": 8.681, "beta": 134.15}, "sites": [["Ti", "4g", 0, 0.2668, 0], ["Ti", "4i", 0.2566, 0, 0.5111], ["V", "2c", 0, 0, 0.5], ["Se", "4i", 0.0327, 0, 0.8298], ["Se", "4i", 0.4552, 0, 0.1672], ["Se", "8j", 0.2087, 0.2495, 0.6695]]}}, "values": {"formation_energy_eV_per_atom": -1.309, "energy_above_hull_meV_per_atom": 0, "cohesive_energy_eV_per_atom": 4.66, "band_gap_eV": 0.0, "states_at_fermi_level_per_eV_per_atom": 0.44, "unenhanced_sommerfeld_coefficient_mJ_per_K2_per_mol_of_atoms": 1.04, "density_g_per_cm3": 5.32, "volume_Å3_per_atom": 20.98, "magnetic_order": "antiferromagnetic", "kind_of_order_is_decided_in_this_method": true, "net_moment_μB_per_formula_unit": 0.0, "dimensions_of_bonding": 3, "is_polar": false, "nearest_neighbours_Å": {"Ti–Se": 2.52, "V–Se": 2.58}, "neighbours": {"Ti1": "6 Se (2 at 2.52, 2 at 2.58 and 2 at 2.61 Å) and 3 Ti (1 at 3.39 and 2 at 3.48 Å) [TiSe₆ octahedron, angles 86 to 95°]", "Ti2": "6 Se (1 at 2.53, 2 at 2.58 and 3 at 2.60 Å) and 1 V at 3.09 Å [TiSe₆ octahedron, angles 88 to 94°]", "V": "6 Se (4 at 2.58 and 2 at 2.59 Å) and 2 Ti at 3.09 Å [VSe₆ octahedron]", "Se1": "1 V at 2.59 Å and 3 Ti (1 at 2.60 and 2 at 2.61 Å)", "Se2": "3 Ti (2 at 2.52 and 1 at 2.53 Å)", "Se3": "3 Ti (2 at 2.58 and 1 at 2.60 Å) and 1 V at 2.58 Å"}, "lowest_mixture_of_other_formulas": [{"formula": "Ti5VSe10", "space_group": "P-1", "share_of_atoms": 0.615, "formation_energy_eV_per_atom": -1.304, "structure_is_by_analogy": true}, {"formula": "Ti3VSe6", "space_group": "R-3", "share_of_atoms": 0.385, "formation_energy_eV_per_atom": -1.299, "structure_is_from": "OQMD"}], "energy_above_that_mixture_meV_per_atom": -7}, "notes_on_the_results": {"notes": ["Through its 6 Se, Ti1 shares edges with 6 Ti, and corners with 4 V. Through its 6 Se, Ti2 shares a face with 1 V, edges with 6 Ti, and corners with 2 V. Through its 6 Se, V shares faces with 2 Ti, and corners with 12 Ti.", "The relaxed crystal is itself among the listed phases, one built by analogy with a form of FeTi₄Se₈."]}, "run_times": {"relaxation_and_ground_state": ["The learned potential PET-OMat, first guess at the structure, which DFT may not use (13 atoms): 10 s on 4 vCPUs (AMD EPYC).", "r²SCAN single point (13 atoms, 32 k-points, spin-polarised): 22 s on 4 vCPUs (AMD EPYC).", "r²SCAN single point, 11 runs: from 10 s (13 atoms, 180 k-points, light settings) to 75 s (26 atoms, 180 k-points, spin-polarised) on 16 vCPUs (AMD EPYC), summing to 5.7 min.", "r²SCAN relaxation, 4 runs (spin-polarised): from 53 s (13 atoms, 180 k-points, 7 steps) to 65 s (26 atoms, 81 k-points, 5 steps) on 16 vCPUs (AMD EPYC), summing to 3.8 min.", "r²SCAN single point with band energies (26 atoms, 180 k-points, bands at 149 k-points, spin-polarised): 2.5 min on 16 vCPUs (AMD EPYC).", "Together these used 3.2 vCPU-hours."]}}